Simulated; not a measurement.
{"formula": "Eu2W3O12", "space_group": "C2/c", "property": "the electronic and static permittivities, Born charges and optical vibrations at Γ", "method": {"name": "the dielectric response, starting from the crystal as relaxed in r²SCAN+rVV10", "program": "our DFT code", "run_in": "PBEsol+U", "as_run": ["Perturbation theory here doesn't take r²SCAN+rVV10 with spin, so the crystal was relaxed again in PBEsol+U, with a U of 8.8 eV on Eu and 6.2 eV on W. Its cell is then 1.4% larger, and its gap on the k-mesh is 2.82 eV."], "in_general": "Perturbation theory gives the electronic permittivity and Born charges, without dispersion corrections. Where it can't take the ground state's functional, the crystal is relaxed in another. Harmonic vibrations give the ions' part. Against measurements, r²SCAN's electronic permittivity was typically 5% off (HSE06's 2%), at worst 31% high or 66% low, and the top frequency 3%. Across 120 crystals, r²SCAN's static permittivity was typically 4% off below 20, and 21% above. Our DFT code gives the electrons' response and force constants. A repeat uses VASP. Our own scripts take slopes where VASP gives only forces or Berry phases, impose symmetry and sum rules, find the modes, and apply Gonze and Lee's formulas.", "caveats": ["In our tests on other crystals, without a U, PBEsol's electronic permittivity was typically 10% above measurement, and more at narrow gaps."]}, "notes": ["Our DFT code calculated the response to a field and the vibrations at Γ by perturbation theory in PBEsol+U, for the relaxed crystal, in its magnetic order."], "structure": {"cell": {"a": 7.625, "b": 11.312, "c": 11.439, "beta": 109.3}, "sites": [["Eu", "8f", 0.1652, 0.1237, 0.0933], ["W", "4e", 0, 0.8684, 0.25], ["W", "8f", 0.1468, 0.3916, 0.5558], ["O", "8f", 0.0552, 0.2833, 0.4427], ["O", "8f", 0.0544, 0.4649, 0.9177], ["O", "8f", 0.1244, 0.2108, 0.8906], ["O", "8f", 0.1365, 0.0439, 0.4546], ["O", "8f", 0.1711, 0.0415, 0.7231], ["O", "8f", 0.2274, 0.3136, 0.6992]], "relaxed_in": "r²SCAN+rVV10", "starting_structure": "a measured one from the Crystallography Open Database"}, "values": {"electronic_permittivity": 4.18, "static_permittivity": 11.7, "refractive_index": 2.044, "birefringence": 0.044, "lowest_optical_vibration_at_Γ_in_cm⁻¹": 35, "highest_vibration_at_Γ_without_the_longitudinal_shift_in_cm⁻¹": 936, "highest_vibration_at_Γ_with_the_longitudinal_shift_in_cm⁻¹": 955}, "notes_on_the_results": {"notes": ["Perturbation theory here doesn't take r²SCAN+rVV10 with spin, so the crystal was relaxed again in PBEsol+U, with a U of 8.8 eV on Eu and 6.2 eV on W. Its cell is then 1.4% larger, and its gap on the k-mesh is 2.82 eV. In our tests on other crystals, without a U, PBEsol's electronic permittivity was typically 10% above measurement, and more at narrow gaps.", "Electronic permittivity ε∞, with the ions held: 4.20 along b, and from 4.08 to 4.26 in the plane of a and c, with a mean of 4.18. Well below the gap and above the vibrations, the mean gives a refractive index of 2.044, and the birefringence is 0.044.", "Born charges in e, as means over directions, with their range over an element's sites: Eu +4.59, W +4.89 to +5.21, O −2.31 to −1.73.", "Static permittivity, with the ions free and the cell held: 10.9 along b, and from 11.6 to 12.6 in the plane of a and c, with a mean of 11.7. Of the 7.50 that the ions add to the mean, 1.42 comes from the vibration at 157 cm⁻¹ (kinetic energy 48% Eu, 34% O and 18% W) and 1.30 from that at 151 cm⁻¹ (57% Eu, 25% O and 17% W). The lowest vibration that adds 0.1 or more is at 90 cm⁻¹ (83% W and 15% O), and adds 0.11. The polar vibrations' mean frequency, weighted by what each adds and taken over inverse squares, is 180 cm⁻¹. That leaves out those under 53 cm⁻¹, which together add only 0.10.", "Optical vibrations at Γ, without the longitudinal shift, run from 35 to 936 cm⁻¹, and number 99. The lowest one's kinetic energy is 53% W, 29% Eu and 18% O, and the highest one's 99% O. With the field that a long polar wave brings, the highest frequency in any direction is 955 cm⁻¹."]}, "run_times": {"this_calculation": ["Our DFT code, PBEsol+U single point, 2 runs (34 atoms, 24 k-points, spin-polarised): 39 to 84 s each on 4 vCPUs (AMD EPYC).", "Our DFT code, PBEsol+U single point (34 atoms, 96 k-points, spin-polarised): 1.7 min on 16 vCPUs (AMD EPYC).", "Our DFT code, PBEsol+U search for the lowest filling of the orbitals (34 atoms, 9 k-points, spin-polarised, light settings): 2.8 min on 4 vCPUs (AMD EPYC).", "Our DFT code, PBEsol+U relaxation (34 atoms, 24 k-points, spin-polarised, 9 steps): 3.2 min on 16 vCPUs (AMD EPYC).", "Our DFT code, PBEsol+U single point with band energies, 2 runs (34 atoms, 96 k-points, spin-polarised): 52 s (bands at 33 k-points) and 76 s (bands at 77 k-points) on 16 vCPUs (AMD EPYC).", "Our DFT code, PBEsol+U DFPT Γ-point phonons, permittivity and Born charges with their ground state (34 atoms, 45 k-points, 96-point k-mesh for the field's response in a reduced basis, spin-polarised): 2.2 h on 32 vCPUs (AMD EPYC).", "Together these used 72 vCPU-hours."]}}